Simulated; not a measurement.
{"formula": "NbNi3Al2", "space_group": "P4/mmm", "property": "plasma frequency and Fermi velocity", "method": {"name": "r²SCAN", "program": "The DFT code and BoltzTraP2 26.3.1", "known_error": "In our tests on 28 metals, its plasma frequencies missed the measured ones by 13% in the median and were mostly too high, most of all in the magnets Fe and FeSn, at 1.7 and 2.6 times the measured."}, "notes": ["BoltzTraP2 interpolated the bands from 4471 irreducible k-points. The sums over the Fermi surface are at 300 K, without spin–orbit coupling. The plasma frequency is Drude's, unscreened. All electrons are taken to have one mean free path λ, which isn't calculated. Correlations that make electrons heavier are left out."], "values": {"plasma_frequency_eV": 6.22, "rms_fermi_velocity_1e5_m_per_s": 5.42, "resistivity_times_mean_free_path_1e-16_ohm_m2": 7.26, "lowest_plasma_frequency_eV": 4.81, "highest_plasma_frequency_eV": 6.81, "resistivity_times_mean_free_path_along_best_axis_1e-16_ohm_m2": 6.09, "resistivity_times_mean_free_path_along_worst_axis_1e-16_ohm_m2": 11.8}, "structure": {"cell": {"a": 2.821, "c": 9.413}, "sites": [["Nb", "1a", 0, 0, 0], ["Ni", "1d", 0.5, 0.5, 0.5], ["Ni", "2h", 0.5, 0.5, 0.1963], ["Al", "2g", 0, 0, 0.3448]], "relaxed_in": "r²SCAN", "starting_structure": "a calculated one from the Alexandria database"}, "ground_state": {"method": "r²SCAN", "program": "dft", "energy_above_hull_meV_per_atom": 25, "magnetic_order": "none"}, "notes_on_the_results": {"notes": ["The plasma frequency is 6.81 eV in the ab plane and 4.81 along c, with a root mean square of 6.22. On their own k-mesh, these sums have 0.63 states per eV and atom at the Fermi level.", "The resistivity times λ is 6.09 × 10⁻¹⁶ Ω m² in the ab plane and 11.8 along c, with a harmonic mean of 7.26."]}, "run_times": {"this_property": ["r²SCAN single point with band energies, 6 runs (6 atoms, 588 k-points): from 11 s (bands at 110 k-points) to 20 s (bands at 320 k-points) on 4 vCPUs (AMD EPYC), summing to 91 s.", "r²SCAN single point with band energies, 5 runs (6 atoms, 588 k-points): from 7 s (bands at 612 k-points) to 14 s (bands at 1,656 k-points) on 16 vCPUs (AMD EPYC), summing to 53 s.", "BoltzTraP2, band interpolation and Boltzmann transport, 4 runs (6 atoms, 5 bands): from 8 s (110 irreducible k-points) to 23 s (1,656 irreducible k-points) on 4 vCPUs (AMD EPYC), summing to 48 s.", "BoltzTraP2, band interpolation and Boltzmann transport (6 atoms, 5 bands, 4,471 irreducible k-points): 92 s on 32 vCPUs (AMD EPYC).", "Together these used 72 vCPU-minutes."]}}